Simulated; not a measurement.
{"formula": "Y2GeS5", "space_group": "P2_1/c", "property": "electric field gradients and quadrupole couplings", "method": {"name": "r²SCAN", "program": "dft", "known_error": "In our tests on 74 crystals, 83 quadrupole couplings of various elements lay typically 10% from the measured ones, and within 25% four times in five, though small ones can be far off."}, "notes": ["The gradients are for atoms at rest. Vzz is the tensor's principal value of largest size. A coupling is the size of eQVzz/h, for the isotope's tabulated quadrupole moment Q (Stone, IAEA, INDC(NDS)-0833, 2021). A site's number counts its element's sites in the structure's order.", "The remaining notes are on the crystal's structure and ground state.", "The gap in r²SCAN is typically 20 to 30% too narrow, by our tests."], "caution": "Some of these results are doubtful; see the notes after them.", "structure": {"cell": {"a": 7.361, "b": 12.427, "c": 7.683, "beta": 101.62}, "sites": [["Y", "4e", 0.1547, 0.171, 0.1404], ["Y", "4e", 0.2373, 0.5906, 0.039], ["Ge", "4e", 0.345, 0.6154, 0.5883], ["S", "4e", 0.1345, 0.1192, 0.5055], ["S", "4e", 0.1354, 0.7106, 0.6985], ["S", "4e", 0.162, 0.528, 0.3717], ["S", "4e", 0.4161, 0.0137, 0.2845], ["S", "4e", 0.4465, 0.2337, 0.9525]], "relaxed_in": "r²SCAN", "starting_structure": "a guess, made by putting other elements into another crystal's structure, and relaxing or resizing it with learned potentials"}, "values": {"sites": {"Y1": {"Vzz_1e21_V_per_m2": -6.58, "asymmetry": 0.69}, "Y2": {"Vzz_1e21_V_per_m2": -5.09, "asymmetry": 0.7}, "Ge": {"Vzz_1e21_V_per_m2": 6.59, "asymmetry": 0.98, "isotope": "73Ge", "quadrupole_coupling_size_MHz": 31.2, "highest_NQR_line_MHz": 4.78}, "S1": {"Vzz_1e21_V_per_m2": -2.37, "asymmetry": 0.49, "Vzz_axis": "at 31° to its shortest bond (to Y)", "isotope": "33S", "quadrupole_coupling_size_MHz": 3.97, "highest_NQR_line_MHz": 2.06}, "S2": {"Vzz_1e21_V_per_m2": 10.3, "asymmetry": 0.36, "Vzz_axis": "towards a neighbouring Ge", "isotope": "33S", "quadrupole_coupling_size_MHz": 17.4, "highest_NQR_line_MHz": 8.86}, "S3": {"Vzz_1e21_V_per_m2": 13.8, "asymmetry": 0.13, "Vzz_axis": "towards a neighbouring Ge", "isotope": "33S", "quadrupole_coupling_size_MHz": 23.2, "highest_NQR_line_MHz": 11.7}, "S4": {"Vzz_1e21_V_per_m2": 11.9, "asymmetry": 0.03, "Vzz_axis": "towards a neighbouring Ge", "isotope": "33S", "quadrupole_coupling_size_MHz": 20.0, "highest_NQR_line_MHz": 9.99}, "S5": {"Vzz_1e21_V_per_m2": 16.0, "asymmetry": 0.21, "Vzz_axis": "towards a neighbouring Ge", "isotope": "33S", "quadrupole_coupling_size_MHz": 26.8, "highest_NQR_line_MHz": 13.5}}}, "ground_state": {"method": "r²SCAN", "program": "dft", "energy_above_hull_meV_per_atom": 45, "magnetic_order": "none"}, "notes_on_the_results": {"notes": ["By Löwdin's projections, S3's p orbital along the axis of Vzz holds 1.30 electrons, and the two across it 1.68 each on average; S4's p orbital along the axis of Vzz holds 1.34 electrons, and the two across it 1.67 each on average; S5's p orbital along the axis of Vzz holds 1.26 electrons, and the two across it 1.70 each on average. These counts move charge from anions to cations, so they compare only between sites with like neighbours, and to about 0.03 electron. In our tests such counts followed large changes of a gradient, but not always those of about 10%.", "Where the asymmetry is near 1, Vzz's sign and axis say little."]}, "run_times": {"this_property": ["r²SCAN single point with electric field gradients (32 atoms, 60 k-points): 20 s on 16 vCPUs (AMD EPYC).", "r²SCAN single point (32 atoms, 60 k-points): 33 s on 16 vCPUs (AMD EPYC).", "Together these used 14 vCPU-minutes."]}}